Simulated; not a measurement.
{"formula": "CsBaBiI6", "space_group": "P312", "property": "electric field gradients and quadrupole couplings", "method": {"name": "r²SCAN+rVV10", "program": "dft", "known_error": "In our tests on 74 crystals, 83 quadrupole couplings of various elements lay typically 10% from the measured ones, and within 25% four times in five, though small ones can be far off."}, "notes": ["The gradients are for atoms at rest. Vzz is the tensor's principal value of largest size. A coupling is the size of eQVzz/h, for the isotope's tabulated quadrupole moment Q (Stone, IAEA, INDC(NDS)-0833, 2021, and for Bi arXiv:2503.19488). The gradients are calculated with harder PAW data than usual, which can change the gradients at elements other than Bi by about a tenth.", "Spin–orbit coupling is left out, which can move the gradients at and beside Bi and I. In our tests it moved some heavy elements' by next to nothing, and Bi's in Bi₂Se₃ by over half.", "The remaining notes are on the crystal's structure and ground state.", "Without spin–orbit coupling, the gap in r²SCAN+rVV10 of a compound of Pb, Bi or Po can be far wider than the real one, as it is in PbTe and Bi₂Te₃.", "With spin–orbit coupling a gap in r²SCAN+rVV10 is usually too narrow, so it needn't be nearer the real one than the gap without."], "structure": {"cell": {"a": 8.52, "c": 7.673}, "sites": [["Cs", "1a", 0, 0, 0], ["Ba", "1d", "1/3", "2/3", 0.5], ["Bi", "1f", "2/3", "1/3", 0.5], ["I", "6l", 0.3902, 0.0304, 0.7412]], "relaxed_in": "r²SCAN+rVV10", "starting_structure": "a calculated one from the Alexandria database"}, "values": {"sites": {"Cs": {"Vzz_1e21_V_per_m2": 0.42, "asymmetry": 0.0, "isotope": "133Cs", "quadrupole_coupling_size_MHz": 0.035, "highest_NQR_line_MHz": 0.007}, "Ba": {"Vzz_1e21_V_per_m2": 2.87, "asymmetry": 0.0, "isotope": "137Ba", "quadrupole_coupling_size_MHz": 16.4, "highest_NQR_line_MHz": 8.2}, "Bi": {"Vzz_1e21_V_per_m2": -1.34, "asymmetry": 0.0, "Vzz_axis": "along c", "isotope": "209Bi", "quadrupole_coupling_size_MHz": 13.7, "highest_NQR_line_MHz": 2.28}, "I": {"Vzz_1e21_V_per_m2": 35.3, "asymmetry": 0.26, "isotope": "127I", "quadrupole_coupling_size_MHz": 588, "highest_NQR_line_MHz": 174}}}, "ground_state": {"method": "r²SCAN+rVV10", "program": "dft", "energy_above_hull_meV_per_atom": 88, "magnetic_order": "none"}, "notes_on_the_results": {"notes": ["By Löwdin's projections, Bi's p orbital along the axis of Vzz holds 0.75 electrons, and the two across it 0.75 each on average. These counts move charge from anions to cations, so they compare only between sites with like neighbours, and to about 0.03 electron. In our tests an imbalance of under 0.2 electron followed the gradient poorly."]}, "run_times": {"this_property": ["r²SCAN+rVV10 single point with electric field gradients (9 atoms, 96 k-points, 800 eV cutoff): 3.5 min on 4 vCPUs (Intel Xeon).", "r²SCAN+rVV10 single point (9 atoms, 96 k-points): 72 s on 4 vCPUs (Intel Xeon).", "Together these used 19 vCPU-minutes."]}}